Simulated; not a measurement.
{"formula": "Ti4MnFe", "space_group": "P4/mmm", "property": "orbital make-up of the electronic states", "method": {"name": "r²SCAN, with Löwdin's projections of the states", "program": "our DFT code", "known_error": "In our tests on 61 crystals, our DFT code and VASP agreed within 0.05 eV on a centre and 1 point on a share nine times in ten, but another choice of orbitals often changes a share by 10 to 60% of itself, and typically moves a centre by 0.1 eV, or by 0.3 for an early metal's d and 0.7 for a metal's p."}, "notes": ["Our DFT code projects the states on free atoms' orbitals, made orthogonal by Löwdin's method, and our own script averages over energy, so counts and shares are approximate.", "A shell's centre is the mean energy of the middle 80% of its filled states, over all its element's atoms, and its marks are the means around their 10% and 90% points. Its count includes its share of the bonds, so a formally empty shell has one too.", "Energies are from the Fermi level, and states are counted down to −12 eV, or −17 for Ti 3d. A shell may have gaps between its marks, so its centre is a mean and needn't be a level. Weight in a distant band can pull a mark far out, and the centre too.", "Densities of states are of both spins, and are converged to about 5%, except beside narrow peaks and in dips. Those at the Fermi level are averaged over about 0.1 eV, so beside a steep edge they take in its tail.", "The rest of the states lies in shells that aren't named, such as most elements' outer s, or in no orbital, as between the atoms. Most metals' empty p shells aren't projected on, so their neighbours' counts and shares take in part of that weight.", "The remaining notes are on the crystal's structure and ground state.", "r²SCAN puts the magnetic metals Cr, Fe and Co too low in energy beside many of their compounds, so one that has been made can seem unstable, most of all where that element is among its competing phases.", "r²SCAN can give a metal moments that are too large, or that the real one lacks, and can choose the wrong order."], "values": {"filled_shells": {"Ti 3d": {"electrons_per_atom": 2.9, "centre_eV": -1.73, "lower_mark_eV": -3.3, "upper_mark_eV": -0.5}, "Mn 3d": {"electrons_per_atom": 6.0, "centre_eV": -1.53, "lower_mark_eV": -2.7, "upper_mark_eV": -0.6}, "Fe 3d": {"electrons_per_atom": 6.9, "centre_eV": -2.1, "lower_mark_eV": -3.3, "upper_mark_eV": -0.8}}, "states_at_the_fermi_level_per_eV_per_atom": 0.44, "mean_states_per_eV_per_atom_in_ranges_from_the_fermi_level": {"−1.5 to 0 eV": 1.3, "−0.3 to 0 eV": 0.61, "0 to 0.3 eV": 0.51, "0 to 1.5 eV": 1.0}, "shares_at_the_fermi_level_percent": {"Ti 3d": 66, "Fe 3d": 10, "Mn 3d": 8, "the rest": 16}, "states_at_the_fermi_level_per_eV_per_atom_of_its_element": {"Ti 3d": 0.44, "Mn 3d": 0.21, "Fe 3d": 0.27}}, "structure": {"cell": {"a": 3.037, "c": 9.611}, "sites": [["Ti", "2g", 0, 0, 0.3519], ["Ti", "2h", 0.5, 0.5, 0.1454], ["Mn", "1a", 0, 0, 0], ["Fe", "1d", 0.5, 0.5, 0.5]], "relaxed_in": "r²SCAN", "starting_structure": "a calculated one from the Alexandria database"}, "ground_state": {"method": "r²SCAN", "program": "our DFT code", "energy_above_hull_meV_per_atom": 40, "magnetic_order": "ferrimagnetic"}, "notes_on_the_results": {"notes": ["Within 1.5 eV of the Fermi level the density of states, per eV and atom and averaged over about 0.1 eV, is highest (1.96) at the lower end of that range. Within 1.5 eV of the Fermi level it is lowest (0.44) at +0.05 eV."]}, "run_times": {"this_property": ["Our DFT code, r²SCAN single point with density of states (6 atoms, 576 k-points, 3,388-point k-mesh for the density of states, spin-polarised): 30 s on 16 vCPUs (AMD EPYC)."]}}